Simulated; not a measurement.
{"formula": "CoPtAsO6", "space_group": "P-31c", "property": "orbital make-up of the electronic states", "method": {"name": "r²SCAN+U (U = 2.3 eV on Co), with Löwdin's projections of the states", "program": "our DFT code", "known_error": "In our tests on eleven compounds of Cr to Ni, VASP's U, which acts on other orbitals than our DFT code's, gave the d states 1 to 9 points more of the valence edge, in one made the lowest empty state another band's, and moved the d states' centre up by up to 0.4 eV and the anion's p down by up to 0.6 in the five where those were compared, while another choice of orbitals often changes a share by 10 to 60% of itself."}, "notes": ["Our DFT code projects the states on free atoms' orbitals, made orthogonal by Löwdin's method, and our own script averages over energy, so counts and shares are approximate.", "A shell's centre is the mean energy of the middle 80% of its filled states, over all its element's atoms, and its marks are the means around their 10% and 90% points. Its count includes its share of the bonds, so a formally empty shell has one too.", "What a shell has below the lowest energy that is counted, as in the 2s bands of N, O and F, is left out, so its count can be short.", "Energies are from the Fermi level, and states are counted down to −12 eV, or −17 for As 4s. A shell may have gaps between its marks, so its centre is a mean and needn't be a level. Weight in a distant band can pull a mark far out, and the centre too.", "The U lowers the filled states of the shell that it acts on and raises the empty ones, so these figures depend on its size.", "Densities of states are of both spins, and are converged to about 5%, except beside narrow peaks and in dips. Those at the Fermi level are averaged over about 0.1 eV, so beside a steep edge they take in its tail.", "The rest of the states lies in shells that aren't named, such as most elements' outer s, or in no orbital, as between the atoms. Most metals' empty p shells aren't projected on, so their neighbours' counts and shares take in part of that weight.", "These states are calculated without spin–orbit coupling, which would split Pt 5d.", "The remaining notes are on the crystal's structure and ground state.", "r²SCAN+U can choose the wrong magnetic order, or give one to a crystal that really has none."], "caution": "The crystal's structure or ground state is in some doubt; see the notes after the results.", "structure": {"cell": {"a": 4.987, "c": 8.626}, "sites": [["Co", "2b", 0, 0, 0], ["Pt", "2c", "1/3", "2/3", 0.25], ["As", "2d", "2/3", "1/3", 0.25], ["O", "12i", 0.021, 0.3615, 0.6329]], "relaxed_in": "r²SCAN+U (U = 2.3 eV on Co)", "starting_structure": "a calculated one from the Alexandria database"}, "values": {"filled_shells": {"Co 3d": {"electrons_per_atom": 7.1, "centre_eV": -3.09, "lower_mark_eV": -5.8, "upper_mark_eV": -0.8}, "Pt 5d": {"electrons_per_atom": 7.5, "centre_eV": -4.21, "lower_mark_eV": -7.4, "upper_mark_eV": -0.7}, "As 4s": {"electrons_per_atom": 0.7, "centre_eV": -9.88, "lower_mark_eV": -10.5, "upper_mark_eV": -4.4}, "As 4p": {"electrons_per_atom": 1.1, "centre_eV": -6.34, "lower_mark_eV": -7.7, "upper_mark_eV": -2.9}, "O 2p": {"electrons_per_atom": 4.9, "centre_eV": -3.79, "lower_mark_eV": -7.3, "upper_mark_eV": -1.0}}, "states_at_the_fermi_level_per_eV_per_atom": 0.35, "mean_states_per_eV_per_atom_in_ranges_from_the_fermi_level": {"−1.5 to 0 eV": 0.67, "−0.3 to 0 eV": 0.59, "0 to 0.3 eV": 0.27, "0 to 1.5 eV": 0.074}, "shares_at_the_fermi_level_percent": {"O 2p": 63, "Pt 5d": 22, "Co 3d": 13, "the rest": 1}, "states_at_the_fermi_level_per_eV_per_atom_of_its_element": {"Co 3d": 0.39, "Pt 5d": 0.7, "As 4s": 0.007, "As 4p": 0.013, "O 2p": 0.33}}, "ground_state": {"method": "r²SCAN+U", "program": "our DFT code", "energy_above_hull_meV_per_atom": 41, "magnetic_order": "ferromagnetic", "kind_of_order_is_decided_in_this_method": false}, "notes_on_the_results": {"notes": ["Within 1.5 eV of the Fermi level the density of states, per eV and atom and averaged over about 0.1 eV, is highest (0.98) at −1.20 eV. Within 1.5 eV of the Fermi level it is lowest (0.000) at the upper end of that range.", "The remaining notes are on the crystal's structure and ground state.", "The magnetic order is undecided, since the lowest states are too close to rank with confidence.", "The Co ions lie on a symmetry axis and, by a rough count from the net moment, may have their d level partly filled. Uniform strains that split it led to no clearly lower state, but no run started from a Jahn–Teller distortion that alternates from ion to ion. So r²SCAN+U could have missed a gap that needs such a distortion, or an order of the orbitals or charges.", "The electrons with a U may settle in several states, and this is the lowest that a search found in this cell.", "The crystal comes out as a metal with its U, which suits insulators: a U favours moments, and an order of charges or orbitals that would open a gap can be missed.", "Spin–orbit coupling takes the ground state's density of states at the Fermi level from 0.35 to 0.42 per eV per atom."]}, "run_times": {"this_property": ["Our DFT code, r²SCAN+U single point with density of states (18 atoms, 256 k-points, 1,800-point k-mesh for the density of states, spin-polarised): 54 s on 16 vCPUs (AMD EPYC)."]}}